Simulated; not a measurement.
{"reaction": "[Fe(C₂H₇NO)(H₂O)₅]³⁺ + e⁻ ⇌ [Fe(C₂H₇NO)(H₂O)₄]²⁺ + H₂O", "what": "Reduction of Fe(III) with 1 × ethanolamine, at a net charge of +3, to Fe(II), with no proton", "ligand": {"name": "ethanolamine", "as_a_neutral_molecule": "C₂H₇NO", "SMILES_without_its_movable_protons,_and_with_its_donors_numbered": "[NH2:1]CC[O-:2]"}, "about": "An equilibrium in water at 25 °C and infinite dilution, of the sort that decides what wet etches, cleans and polishes dissolve and keep in solution. A complex here has one central atom, and is given in its lowest form found, with whatever number of bound waters that has. Ions and ligands are crossed to fill series, so many of these species would really precipitate, polymerise or react further, or form too slowly to be seen, and none of that is considered.", "series": ["Reduction of M(III) with 1 × ethanolamine, at a net charge of +3, to M(II), with no proton", "Reduction of Fe(III) with 1 × L, at a net charge of +3, to Fe(II), with no proton", "Reduction of Fe(III) with n × ethanolamine, at a net charge of +3, to Fe(II), with no proton", "Reduction of Fe(III) with 1 × ethanolamine, at a net charge of q, to Fe(II), with no proton"], "method": {"solvent": "There are two models of the water, both inside a continuum. The fuller one gives each solute 12 explicit outer waters, beyond any that are bound to its centre. The other has no outer waters. The continuum has no hydrogen bonds, and hydrates small or highly charged ions too weakly, so without outer waters a reaction that neutralises charge is often too favourable by many powers of ten.", "structures": "The learned potential OrbMol-v2, with a cheap continuum and corrections from DFT, searched the number of bound waters, the donors, the protons' places, the shape and the conformation. The lowest forms were then relaxed in B3LYP-D4 by PySCF, in C-PCM water with SMD's radii, with def2-SVP on H to F, def2-TZVP on heavier atoms (less the main groups' f functions), and diffuse functions on N, chalcogens and halogens. They were ranked by their free energy in ωB97M-V, the main method, less 8 kJ/mol for each bound water, which is our estimate of its gain from outer waters. The lowest was given outer waters, as were any close second and any likely form with one or two more bound waters, which may last only among outer ones. The lowest of those was then taken, by that method and the potential's vibrations, or by DFT's own where those were in doubt. It's used in every method. The model with no outer waters uses the form from which that cluster was begun, which needn't be its own lowest. Except under its clusters, a species is described below as it is with no outer waters.", "outer_waters": "The learned potential searched about 250 arrangements of the outer waters on that form, and B3LYP-D4 relaxed the whole of the likeliest cluster in which the solute keeps its protons and ligands. Its vibrations are from one-sided differences of DFT's forces, less the potential's estimate of their anharmonic error. A solute X has the chemical potential of X(H₂O)₁₂, less that of (H₂O)₁₂ at a twelfth of the liquid's concentration. One minimum so stands for the liquid's many arrangements. Bound waters may come off as it relaxes, which leaves more than 12 outer ones, and those further ones are subtracted at water's own chemical potential. The solute's conformation isn't searched again among the waters, so it may keep an inner hydrogen bond that they would really open. A free ligand, or an ion with only water's ligands, usually has the mean of two or three independent searches. Any CCSD(T) value with outer waters is ωB97M-V's, plus what CCSD(T) changes in the reaction without them, in which each proton is for this counted as H₃O⁺ less H₂O. There is none if a species has another form among the waters.", "free_energies": "All methods share the terms for nuclear motion: a rigid rotor with B3LYP-D4's unscaled harmonic vibrations, from differences of its forces, with Grimme's free-rotor entropy for modes under about 100 cm⁻¹. Small imaginary wavenumbers, which waters' nearly free turns often give, count as real. The terms include the spin's multiplicity and the symmetry number, which for a complex and its clusters is that of its donors on the nearest ideal polyhedron, halved if it's chiral and its ligand isn't. A linear complex has the whole molecule's, if that is larger. Other forms, conformers and orbital degeneracy aren't counted. Solutes are at 1 mol/L, and water is the pure liquid.", "stand_ins": "So it searched again, with a closed-shell element standing in for the centre, for the forms of [Fe(C₂H₇NO)(H₂O)₅]³⁺. DFT relaxed both results with the real element, and the second was taken if it was clearly lower or a new form.", "energies": "Final energies are single points by PySCF, in the def2-TZVPD basis with density fitting, in SMD's continuum of water at 25 °C, with SMD18's radii for Br and I and at least 2 Å for each metal. Elements past Kr have def2's scalar-relativistic core potentials, and there is no other relativity, no spin–orbit coupling and no counterpoise correction. The second continuum is C-PCM, with 1.2 times the van der Waals radii (1.32 Å for H, and at least 2.4 Å for metals) and no surface tensions. The values in a vacuum are on the same structures. There most ions with two or more negative charges don't bind their last electrons, which only the basis holds in. Open shells are unrestricted. Several fillings of the centre's open shell were tried where its levels lie close.", "water": "With outer waters, a water molecule's chemical potential is the step from (H₂O)₁₂ to (H₂O)₁₃, by the means of about 16 searches of each. Without them, it's that of one molecule in the continuum, at 55.34 mol/L.", "protons": "With outer waters, the proton's chemical potential is calculated, as the step from (H₂O)₁₂ to H⁺(H₂O)₁₂. Without them it isn't calculated: its hydration free energy is −1112.5 kJ/mol, which Tissandier and colleagues derived from measurements (as given by Kelly, Cramer and Truhlar, J. Phys. Chem. B 111, 408).", "electrons": "The electron is at the standard hydrogen electrode, with H₂ gas at 1 bar calculated in the same method.", "properties": "Charges, spins and Wiberg's bond orders are of ωB97M-V's orbitals in SMD, in intrinsic atomic orbitals that are built on the free atoms' Hartree–Fock orbitals. The frontier levels are that calculation's too, where the lowest empty one is often a diffuse state, and the dipole is about the centre of mass.", "tests": "Of 464 species that were searched again with twice the starts, 13 came out over 14 kJ/mol lower with outer waters, which is 2.5 powers of ten in a constant, and 13 as much higher. The largest fall was 25 kJ/mol. Of 925 searches of outer waters on ions that had several, 1 ended over 25 kJ/mol above their middle one, or the lower of two. Such a stray is left out, but wouldn't be noticed in a complex with a ligand, which nearly always has only one. In 189 reactions with no outer waters, ωB97M-V/def2-QZVPPD was 2.9 kJ/mol from the main method on average (4.2% of their free energies' mean size). In 189 reactions with no outer waters, ωB97M-V by Psi4 was 0.9 kJ/mol from the main method on average (1.3% of their free energies' mean size).", "runs": "The runs below include those on rival forms, whose warnings needn't apply to the forms that are used."}, "results": [{"model": "with 12 outer waters", "equation": "[Fe(C₂H₇NO)(H₂O)₅]³⁺ + e⁻ ⇌ [Fe(C₂H₇NO)(H₂O)₄]²⁺ + H₂O", "known_error": "Against 76 potentials that were measured, or follow from measured constants, ωB97M-V's values with 12 outer waters were 0.20 V off on average (34% of their mean size), with a mean error of +0.12. The other methods' average misses were: PBE0-D3(BJ) 0.19, r²SCAN-D4 0.31, CCSD(T) 0.08 (on 12). Between like-charged cases that differ only in the ion or the ligand, the 104 changes were off by 35% of their measured mean size, and 96% of the 83 of 0.2 V or more had the right sign. Within one oxidation state, the 46 changes were off by 14% of their measured mean size, and 100% of the 35 of 0.2 V or more had the right sign. The check of ωB97M-V, whose marks were 0.3 V, 50% and 85%, was passed. For the 11 with this case's charges, the mean error was +0.10, with a standard deviation of 0.11. For the 5 with this ion, the mean error was +0.23, with a standard deviation of 0.18. Too few have this ligand to give an error for those.", "scatter": "Independent searches of one solute's outer waters scatter by about 6 kJ/mol, which here is a standard deviation of about 0.08 in the value.", "standard potential against the hydrogen electrode, in V": {"ωB97M-V": 1.03, "PBE0-D3(BJ)": 0.94, "r²SCAN-D4": 0.31}, "agreement": "The 3 methods agree in sign, and span 0.72, or 70% of ωB97M-V's value. They share the structures and the model of the water, whose errors aren't in that spread."}, {"model": "with no outer waters", "equation": "[Fe(C₂H₇NO)(H₂O)₅]³⁺ + e⁻ ⇌ [Fe(C₂H₇NO)(H₂O)₄]²⁺ + H₂O", "known_error": "Against 76 potentials that were measured, or follow from measured constants, ωB97M-V's values with no outer waters were 0.47 V off on average (83% of their mean size), with a mean error of +0.43. The other methods' average misses were: PBE0-D3(BJ) 0.36, r²SCAN-D4 0.27, LC-ωPBE-D3(BJ) 0.44, CCSD(T) 0.29 (on 12). Between like-charged cases that differ only in the ion or the ligand, the 104 changes were off by 29% of their measured mean size, and 99% of the 83 of 0.2 V or more had the right sign. Within one oxidation state, the 46 changes were off by 18% of their measured mean size, and 100% of the 35 of 0.2 V or more had the right sign. The check of ωB97M-V, whose marks were 0.3 V, 50% and 85%, was missed. For the 11 with this case's charges, the mean error was +0.71, with a standard deviation of 0.29. For the 5 with this ion, the mean error was +0.36, with a standard deviation of 0.45. Too few have this ligand to give an error for those.", "standard potential against the hydrogen electrode, in V": {"ωB97M-V": 1.55, "PBE0-D3(BJ)": 1.18, "r²SCAN-D4": 0.57, "LC-ωPBE-D3(BJ)": 1.51}, "agreement": "The 4 methods agree in sign, and span 0.98, or 63% of ωB97M-V's value. They share the structures and the model of the water, whose errors aren't in that spread.", "in_another_continuum": {"ωB97M-V in C-PCM": 1.93}}], "free_energy's_parts_kJ_per_mol, with H₂ as the reductant": {"ωB97M-V energy in a vacuum": 102.7, "ωB97M-V SMD solvation": 929.5, "the protons' cited hydration": -1112.5, "B3LYP-D4 nuclear motion, with spin and symmetry": -68.9, "total with no outer waters": -149.2, "ωB97M-V change to the model with outer waters": 50.2, "total with 12 outer waters": -98.9}, "species": [{"species": "[Fe(C₂H₇NO)(H₂O)₅]³⁺", "spin": "sextet", "spins_tried": ["sextet"], "ωB97M-V_⟨S²⟩": 8.759, "coordination_number": 6, "shape": "octahedral", "opposite_each_other": ["H₂O and H₂O", "H₂O and H₂O", "H₂O and alcohol O of C₂H₇NO"], "bonds_to_the_centre": [{"donor": "alcohol O of C₂H₇NO", "B3LYP-D4_lengths_Å": [1.795], "ωB97M-V_bond_orders": [0.8]}, {"donor": "H₂O", "B3LYP-D4_lengths_Å": [2.087, 2.093, 2.103, 2.132, 2.162], "ωB97M-V_bond_orders": [0.22, 0.22, 0.21, 0.18, 0.18]}], "ωB97M-V_charges_e": {"Fe": 1.86, "C₂H₇NO": 0.5, "H₂O, on average": 0.13}, "ωB97M-V_spin_on_the_centre": 4.25, "the_ligands'_movable_protons_are_on": {"amine N": 1}, "most_positive_proton": {"on": "O", "ωB97M-V_charge_e": 0.448, "B3LYP-D4_bond_length_Å": 0.972}, "ωB97M-V_levels_eV": {"highest filled": -10.856, "lowest empty": -1.42}, "ωB97M-V_dipole_D": 12.67, "ωB97M-V_SMD_solvation_energy_kJ_per_mol": -1812.8, "B3LYP-D4_zero_point_energy_kJ_per_mol": 597.4, "symmetry_number": 4, "searched": {"relaxations by the learned potential": 704, "constitutions ranked by DFT": 58, "forms that DFT began to relax": 19}, "other_forms": [{"form": "[Fe(C₂H₈NO)(OH)(H₂O)₄]³⁺", "spin": "sextet", "shape": "octahedral", "donors": {"alcohol OH of C₂H₈NO": 1, "H₂O": 4, "OH": 1}, "the_ligands'_movable_protons_are_on": {"amine N": 1, "alcohol O, bound to the centre": 1}, "free_energy_above_it_with_no_outer_waters_kJ_per_mol": {"ωB97M-V": 0.2, "PBE0-D3(BJ)": 4.0, "r²SCAN-D4": 10.4, "LC-ωPBE-D3(BJ)": 2.9}}], "B3LYP-D4_harmonic_wavenumbers_cm⁻¹": "52 76 88 104 109 123 126 133 149 155 161 169 185 193 203 230 240 270 280 285 333 339 345 352 362 404 414 422 431 455 537 567 610 619 653 688 731 859 867 951 1032 1099 1149 1160 1279 1342 1371 1403 1439 1451 1500 1572 1578 1582 1584 1596 1607 1620 3007 3073 3102 3170 3255 3445 3498 3722 3732 3732 3733 3738 3796 3809 3810 3812 3812", "B3LYP-D4_atoms_Å": "Fe 0.000 0.000 0.000; N 3.737 -0.746 -0.154; C 3.760 0.431 0.763; C 2.687 1.449 0.405; O 1.398 0.948 0.607; H 3.886 -0.466 -1.134; H 2.829 -1.251 -0.108; H 3.620 0.053 1.785; H 4.751 0.897 0.684; H 2.802 1.764 -0.649; H 2.841 2.336 1.043; O 0.622 0.166 -2.002; O -1.293 1.639 -0.151; O 1.040 -1.896 0.014; O -0.769 -0.487 1.878; O -1.651 -1.103 -0.776; H 4.478 -1.417 0.086; H 1.571 0.319 -2.151; H 0.354 -0.532 -2.623; H -2.097 1.567 -0.692; H -0.882 2.490 -0.379; H 0.909 -2.419 0.824; H 0.839 -2.495 -0.726; H -1.346 -1.267 1.951; H -0.143 -0.531 2.620; H -2.160 -0.711 -1.505; H -1.487 -2.027 -1.031", "forms_compared_with_outer_waters": {"about": "Each is from its own search, and as DFT left it. Their free energies are by ωB97M-V and the learned potential's vibrations, and are unsure by about 10 kJ/mol. ", "forms": [{"form": "[Fe(C₂H₇NO)(H₂O)₅]³⁺", "spin": "sextet", "shape": "octahedral", "donors": {"alcohol O of C₂H₇NO": 1, "H₂O": 5}, "the_ligands'_movable_protons_are_on": {"amine N": 1}, "free_energy_kJ_per_mol": 0}, {"form": "[Fe(C₂H₈NO)(OH)(H₂O)₄]³⁺", "spin": "sextet", "shape": "octahedral", "donors": {"alcohol OH of C₂H₈NO": 1, "H₂O": 4, "OH": 1}, "the_ligands'_movable_protons_are_on": {"amine N": 1, "alcohol O, bound to the centre": 1}, "free_energy_kJ_per_mol": 6}]}, "its_clusters_with_outer_waters": [{"hydrogen_bonds_given_to_the_outer_waters": 10, "hydrogen_bonds_taken_from_them": 1, "ωB97M-V_charge_on_them_e": 0.76, "B3LYP-D4_bonds_to_the_centre_Å": {"alcohol O of C₂H₇NO": [1.864], "H₂O": [2.056, 2.062, 2.084, 2.132, 2.139]}, "ωB97M-V_chemical_potential_less_that_with_no_outer_waters_kJ_per_mol": -62.1}], "the_first_cluster's_B3LYP-D4_atoms_Å": "Fe 0.000 0.000 0.000; N 3.596 0.296 -0.388; C 3.486 1.267 0.741; C 2.138 1.973 0.772; O 1.075 1.097 1.056; H 3.436 0.749 -1.296; H 2.896 -0.474 -0.303; H 3.656 0.704 1.669; H 4.287 2.009 0.620; H 1.964 2.496 -0.184; H 2.199 2.739 1.564; O 0.891 0.616 -1.748; O -1.560 1.326 -0.245; O 1.466 -1.548 -0.035; O -0.935 -0.872 1.646; O -1.219 -1.342 -1.134; H 4.531 -0.129 -0.415; H 0.733 1.532 -2.102; H 1.129 0.013 -2.501; H -2.088 1.135 -1.070; H -1.328 2.295 -0.265; H 1.620 -2.010 0.835; H 1.301 -2.238 -0.728; H -0.986 -1.869 1.592; H -0.432 -0.686 2.473; H -1.780 -0.850 -1.788; H -0.705 -2.027 -1.622; O -0.783 -3.540 1.685; H -0.763 -3.940 0.802; H 0.159 -3.469 1.954; O -1.398 1.902 -4.421; H -0.873 1.371 -5.039; H -0.736 2.370 -3.860; O 0.688 -2.990 -2.156; H 0.772 -3.917 -2.421; H 1.101 -2.437 -2.865; O 0.415 4.963 1.678; H 0.573 4.278 2.347; H 1.301 5.274 1.435; O 1.038 -0.220 3.434; H 1.058 0.275 4.266; H 1.202 0.426 2.705; O 1.721 -1.033 -3.690; H 2.710 -0.963 -3.661; H 1.462 -0.869 -4.609; O 1.764 -2.645 2.384; H 1.629 -1.840 2.938; H 2.606 -3.036 2.661; O -2.669 0.444 -2.501; H -2.255 0.929 -3.259; H -3.637 0.382 -2.683; O 0.368 3.069 -2.641; H 1.103 3.640 -2.909; H -0.063 3.507 -1.863; O -0.931 3.922 -0.425; H -0.426 4.309 0.339; H -1.699 4.500 -0.556; O 4.423 -0.848 -3.481; H 4.735 0.058 -3.324; H 4.756 -1.356 -2.724; O -5.368 0.271 -3.013; H -5.671 -0.644 -3.130; H -5.914 0.615 -2.288"}, {"species": "[Fe(C₂H₇NO)(H₂O)₄]²⁺", "spin": "quintet", "spins_tried": ["quintet"], "ωB97M-V_⟨S²⟩": 6.006, "coordination_number": 6, "shape": "octahedral", "opposite_each_other": ["H₂O and H₂O", "H₂O and alcohol OH of C₂H₇NO", "H₂O and amine N of C₂H₇NO"], "bonds_to_the_centre": [{"donor": "amine N of C₂H₇NO", "B3LYP-D4_lengths_Å": [2.161], "ωB97M-V_bond_orders": [0.22]}, {"donor": "alcohol OH of C₂H₇NO", "B3LYP-D4_lengths_Å": [2.237], "ωB97M-V_bond_orders": [0.13]}, {"donor": "H₂O", "B3LYP-D4_lengths_Å": [2.141, 2.141, 2.169, 2.17], "ωB97M-V_bond_orders": [0.17, 0.17, 0.15, 0.15]}], "ωB97M-V_charges_e": {"Fe": 1.42, "C₂H₇NO": 0.21, "H₂O, on average": 0.09}, "ωB97M-V_spin_on_the_centre": 3.79, "the_ligands'_movable_protons_are_on": {"alcohol O, bound to the centre": 1}, "most_positive_proton": {"on": "O", "ωB97M-V_charge_e": 0.437, "B3LYP-D4_bond_length_Å": 0.971}, "ωB97M-V_levels_eV": {"highest filled": -8.815, "lowest empty": 0.426}, "ωB97M-V_dipole_D": 2.1, "ωB97M-V_SMD_solvation_energy_kJ_per_mol": -852.5, "B3LYP-D4_zero_point_energy_kJ_per_mol": 519.1, "symmetry_number": 1, "searched": {"relaxations by the learned potential": 528, "constitutions ranked by DFT": 56, "forms that DFT began to relax": 11}, "other_forms": [{"form": "[Fe(C₂H₇NO)(H₂O)₅]²⁺", "spin": "quintet", "shape": "octahedral", "donors": {"amine N of C₂H₇NO": 1, "H₂O": 5}, "the_ligands'_movable_protons_are_on": {"alcohol O": 1}, "free_energy_above_it_with_no_outer_waters_kJ_per_mol": {"ωB97M-V": 14.6, "PBE0-D3(BJ)": 13.0, "r²SCAN-D4": 11.5, "LC-ωPBE-D3(BJ)": 19.0}}, {"form": "[Fe(C₂H₇NO)(H₂O)₅]²⁺", "spin": "quintet", "shape": "octahedral", "donors": {"alcohol OH of C₂H₇NO": 1, "H₂O": 5}, "the_ligands'_movable_protons_are_on": {"alcohol O, bound to the centre": 1}, "free_energy_above_it_with_no_outer_waters_kJ_per_mol": {"ωB97M-V": 24.9, "PBE0-D3(BJ)": 20.6, "r²SCAN-D4": 17.2, "LC-ωPBE-D3(BJ)": 28.4}}], "B3LYP-D4_harmonic_wavenumbers_cm⁻¹": "62 68 72 80 96 98 113 127 129 138 148 156 161 206 234 246 280 290 304 312 331 339 345 373 387 423 500 507 530 540 554 602 870 889 996 1017 1067 1089 1167 1226 1286 1321 1390 1440 1457 1472 1577 1579 1579 1580 1581 3046 3059 3109 3120 3473 3543 3750 3753 3755 3756 3776 3825 3828 3832 3833", "B3LYP-D4_atoms_Å": "Fe 0.000 0.000 0.000; N 0.856 -1.653 1.098; C 2.217 -1.921 0.581; C 2.205 -1.898 -0.935; O 1.681 -0.618 -1.341; H 0.895 -1.466 2.102; H 0.269 -2.485 0.989; H 2.605 -2.892 0.927; H 2.885 -1.133 0.959; H 1.561 -2.700 -1.332; H 3.224 -2.030 -1.329; O 1.317 1.452 0.931; O -1.386 -1.288 -1.060; O -0.489 1.544 -1.400; O -1.550 0.475 1.399; H -2.258 -0.174 1.545; H -0.776 1.265 -2.285; H 0.985 1.951 1.694; H -1.047 -1.778 -1.826; H -1.299 0.795 2.280; H -2.240 -0.921 -1.340; H 1.476 -0.631 -2.289; H 0.176 2.238 -1.544; H 2.205 1.148 1.180", "forms_compared_with_outer_waters": {"about": "Each is from its own search, and as DFT left it. Their free energies are by ωB97M-V and the learned potential's vibrations, and are unsure by about 10 kJ/mol. ", "forms": [{"form": "[Fe(C₂H₇NO)(H₂O)₄]²⁺", "spin": "quintet", "shape": "octahedral", "donors": {"amine N of C₂H₇NO": 1, "alcohol OH of C₂H₇NO": 1, "H₂O": 4}, "the_ligands'_movable_protons_are_on": {"alcohol O, bound to the centre": 1}, "free_energy_kJ_per_mol": 0}, {"form": "[Fe(C₂H₇NO)(H₂O)₅]²⁺", "spin": "quintet", "shape": "octahedral", "donors": {"amine N of C₂H₇NO": 1, "H₂O": 5}, "the_ligands'_movable_protons_are_on": {"alcohol O": 1}, "free_energy_kJ_per_mol": 12}]}, "its_clusters_with_outer_waters": [{"hydrogen_bonds_given_to_the_outer_waters": 9, "hydrogen_bonds_taken_from_them": 2, "ωB97M-V_charge_on_them_e": 0.52, "B3LYP-D4_bonds_to_the_centre_Å": {"amine N of C₂H₇NO": [2.176], "alcohol OH of C₂H₇NO": [2.309], "H₂O": [2.123, 2.155, 2.172, 2.178]}, "ωB97M-V_chemical_potential_less_that_with_no_outer_waters_kJ_per_mol": -28.0}], "the_first_cluster's_B3LYP-D4_atoms_Å": "Fe 0.000 0.000 0.000; N 1.104 -1.557 1.045; C 2.472 -1.681 0.500; C 2.429 -1.637 -1.015; O 1.786 -0.414 -1.403; H 1.142 -1.369 2.049; H 0.604 -2.444 0.942; H 2.964 -2.612 0.825; H 3.066 -0.834 0.876; H 1.857 -2.492 -1.413; H 3.450 -1.676 -1.425; O 1.219 1.492 1.016; O -1.225 -1.531 -0.934; O -0.729 1.444 -1.374; O -1.441 0.338 1.566; H -2.406 0.354 1.330; H -1.278 1.102 -2.127; H 0.702 2.204 1.451; H -0.970 -1.718 -1.871; H -1.272 1.206 1.993; H -2.186 -1.334 -0.988; H 1.672 -0.402 -2.391; H -0.042 2.048 -1.778; H 1.929 1.897 0.476; O -0.745 2.961 2.215; H -1.261 3.349 1.467; H -0.811 3.579 2.957; O 1.561 -0.407 -4.070; H 1.318 0.493 -4.424; H 2.355 -0.688 -4.549; O 3.065 1.959 -0.965; H 4.034 1.963 -0.991; H 2.777 1.036 -1.168; O 1.059 3.148 -2.385; H 0.744 4.005 -2.005; H 1.886 2.897 -1.914; O 0.852 2.062 -4.871; H 0.895 2.549 -4.011; H -0.081 2.087 -5.130; O -1.348 -4.037 -5.065; H -0.800 -4.806 -4.841; H -1.241 -3.934 -6.024; O -0.730 -1.786 -3.602; H -0.910 -2.587 -4.148; H 0.144 -1.426 -3.878; O -1.947 3.603 -0.138; H -2.909 3.648 -0.242; H -1.659 2.772 -0.587; O -0.077 5.341 -1.206; H -0.468 5.978 -1.823; H -0.840 4.836 -0.837; O -4.046 0.528 0.891; H -4.649 0.027 1.462; H -4.083 0.075 0.014; O -2.251 0.418 -3.370; H -2.435 0.904 -4.187; H -1.740 -0.395 -3.625; O -3.847 -0.735 -1.503; H -4.503 -1.349 -1.863; H -3.455 -0.260 -2.276"}], "run_times": ["a search by a learned potential (OrbMol-v2, with a cheap continuum), with single points by B3LYP-D4 in C-PCM water in PySCF, 3 runs (3 to 30 atoms): 18 to 607 s each on 8 vCPUs (AMD EPYC).", "relaxation of the likeliest forms by B3LYP-D4 in C-PCM water, in PySCF, 5 runs (27 to 30 atoms): 293 to 1,863 s each on 16 vCPUs (AMD EPYC, Intel Xeon).", "a search by a learned potential (OrbMol-v2, with a cheap continuum), with single points and forces by B3LYP-D4 in C-PCM water in PySCF, 4 runs (30 atoms): 915 to 1,406 s each on 8 vCPUs (AMD EPYC).", "a search by a learned potential (OrbMol-v2, with a cheap continuum and a closed-shell stand-in for the centre), with single points and forces by B3LYP-D4 in C-PCM water in PySCF (27 atoms): 1,137 s on 8 vCPUs (AMD EPYC).", "relaxation of the likeliest forms by B3LYP-D4 in C-PCM water, in PySCF (3 atoms): 17 s on 4 vCPUs (AMD EPYC).", "vibrations by B3LYP-D4 in C-PCM water, in PySCF, 2 runs (2 to 3 atoms): 5 to 7 s each on 4 vCPUs (AMD EPYC).", "def2-TZVPD single points in PySCF, in four functionals in SMD water, and in ωB97M-V also in C-PCM and a vacuum, 11 runs (2 to 30 atoms): 5 to 1,784 s each on 4 vCPUs (AMD EPYC, Intel Xeon).", "vibrations by B3LYP-D4 in C-PCM water, in PySCF, 5 runs (24 to 27 atoms): 627 to 1,212 s each on 16 vCPUs (AMD EPYC, Intel Xeon).", "a search of outer waters by a learned potential (OrbMol-v2, with a cheap continuum), 4 runs (60 to 63 atoms): 694 to 1,388 s each on 32 vCPUs (AMD EPYC, Intel Xeon).", "relaxation with outer waters by B3LYP-D4 in C-PCM water, in PySCF, 4 runs (60 to 63 atoms): 1,433 to 2,318 s each on 32 vCPUs (AMD EPYC, Intel Xeon).", "def2-TZVPD single points in PySCF, in three functionals in SMD water, 4 runs (60 to 63 atoms): 958 to 1,509 s each on 32 vCPUs (AMD EPYC, Intel Xeon).", "vibrations with outer waters by B3LYP-D4 in C-PCM water, in PySCF, 9 runs (60 to 63 atoms): 1,728 to 2,317 s each on 32 vCPUs (AMD EPYC, Intel Xeon).", "relaxation by B3LYP-D4 in C-PCM water, in PySCF (2 atoms): 17 s on 4 vCPUs (AMD EPYC)."]}